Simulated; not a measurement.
{"material": "amorphous Si₇₇Ca₂₃ oxynitride with 77% N", "family": "silicate glasses and oxynitrides", "design": {"base": "Si", "second": "Ca", "second_percent": 23, "third": null, "third_percent": 0, "fourth": null, "fourth_percent": 0, "nitrogen": 77}, "nominal_atomic_percent": {"Ca": 10.1, "N": 43.2, "O": 12.9, "Si": 33.8}, "method": "One cell of this glass, which learned potentials quenched from the melt and DFT then relaxed. One cell's values scatter about the glass's. Springs kept the hot anions from pairing. So fast a quench leaves more disorder than a real glass has, and the composition may really crystallise or unmix. VASP then calculated the cells in r²SCAN+rVV10 at one k-point, without spin. A cell counts as relaxed if no force is over 0.15 eV/Å. A learned potential proposes how the ions follow a strain or a field, and directions in which it slides are pinned. That can leave one cell's modulus a fifth too high. The moduli are Voigt's averages, an upper bound. Neighbours are counted within 1.32 times the cation's usual distance to its three nearest anions, and their means are over the cations. The mean bond length averages each kind of bond's median. The formation energy is from the elements' crystals and molecules, whose runs had their own cutoff and k-meshes, with no correction. The electrons' responses are plain r²SCAN's. The spectrum is of independent electrons on a finer mesh, with the empty bands raised by HSE06's shift. Tauc's line is fitted where α is 30,000 to 200,000 per cm, and no gap is given where it ends well below the cells' lowest transitions. The index is at 633 nm, from ε∞ in a finite field, with that spectrum's dispersion.", "check_against_measurements": {"summary": "Against measurements on dense films and bulk glasses of oxides and oxynitrides, this method's mean error, and its root-mean-square error in a change, were: density 1% low and 5% (45 cases); Young's modulus 18% low and 21% (29 cases); index 1% high and 3% (34 cases); dielectric constant κ 3% low and 37% (76 cases); Tauc gap 13% low and 23% (31 cases, and 1 with no value). Over amorphous materials of all sorts, they were 1% high and 2% for 50 bond lengths, and 1% high and 13% for 53 coordination numbers. No formation energy or thermal conductivity was compared.", "properties": {"density": {"bar": "met", "least_change_taken_as_resolved": "12%"}, "Young's modulus": {"bar": "missed, with an error in a change of 21% (23% among films), against a bar of 11% and 64% for predicting no change", "least_change_taken_as_resolved": "26%"}, "refractive index": {"bar": "missed, with an error in a change of 4.1% among films, against a bar of 3.5% and 19% for predicting no change", "least_change_taken_as_resolved": "7%"}, "dielectric constant κ": {"bar": "missed, with an error in a change of 37% (45% among films), against a bar of 15% and 90% for predicting no change", "least_change_taken_as_resolved": "45%"}, "Tauc gap": {"bar": "missed, with an error in a change of 23%, against a bar of 9% and 39% for predicting no change", "least_change_taken_as_resolved": "26%"}, "mean bond length": {"bar": "missed, with an error in a change of 2.7% among films, against a bar of 2% and 22% for predicting no change", "least_change_taken_as_resolved": "4%"}, "mean coordination number": {"bar": "missed, with an error in a change of 13% (15% among films), against a bar of 10% and 69% for predicting no change", "least_change_taken_as_resolved": "17%"}}}, "atoms_in_the_cell": {"Ca": 10, "N": 42, "O": 13, "Si": 33}, "density_g_per_cm3": 2.964, "youngs_modulus_gpa": 165.507, "mean_coordination": 4.535, "mean_bond_length_angstrom": 1.99, "formation_energy_ev_per_atom": -1.607, "static_dielectric_constant": 11.529, "refractive_index": 1.947, "tauc_gap_ev": 4.882, "bulk_modulus_gpa": 113.401, "shear_modulus_gpa": 65.847, "electronic_dielectric_constant": 3.683, "hse06_gap_between_levels_at_gamma_ev": 4.303, "failures": [], "structure_from_the_learned_potential": {"cubic_cell_side_angstrom": 10.613, "positions_angstrom": {"Ca": [[4.624, 10.58, 5.003], [8.824, 4.712, 7.282], [8.629, 4.341, 1.14], [2.02, 5.127, 1.429], [6.42, 8.445, 9.745], [10.499, 0.999, 8.987], [9.079, 8.505, 6.901], [5.221, 4.296, 6.668], [5.151, 0.449, 1.787], [5.889, 7.561, 6.568]], "N": [[5.204, 4.023, 1.813], [6.686, 3.396, 4.424], [3.571, 4.415, 10.186], [8.298, 5.725, 9.451], [0.811, 0.916, 6.539], [4.228, 4.639, 4.339], [4.499, 9.74, 9.049], [5.986, 6.323, 0.359], [3.617, 9.633, 3.035], [8.531, 2.098, 9.905], [8.935, 0.259, 7.261], [1.99, 9.51, 9.021], [10.464, 7.297, 8.747], [1.955, 2.685, 8.478], [0.532, 4.818, 7.64], [9.467, 10.576, 4.336], [7.83, 8.156, 4.939], [2.88, 7.173, 9.482], [8.614, 8.341, 10.585], [6.332, 1.085, 8.539], [1.472, 7.618, 6.987], [4.209, 1.91, 10.268], [6.629, 0.821, 5.803], [3.607, 0.884, 7.495], [1.67, 8.335, 1.988], [9.094, 2.392, 5.436], [9.124, 0.222, 1.47], [6.306, 3.768, 9.711], [4.256, 2.067, 3.839], [5.455, 6.087, 8.437], [3.925, 6.553, 2.325], [10.365, 6.328, 0.861], [1.538, 2.692, 0.647], [3.644, 8.948, 6.413], [5.175, 7.6, 4.455], [8.933, 4.791, 3.83], [1.149, 0.55, 2.71], [6.697, 6.024, 3.059], [10.156, 2.451, 2.773], [2.602, 3.114, 6.057], [7.266, 9.036, 2.643], [9.871, 6.483, 5.928]], "O": [[7.288, 3.085, 7.272], [4.149, 8.764, 0.709], [6.953, 9.181, 7.62], [1.486, 9.131, 4.649], [2.059, 3.337, 3.144], [0.427, 4.221, 4.818], [7.021, 5.541, 5.857], [2.713, 6.776, 4.864], [7.004, 10.383, 0.351], [0.56, 6.336, 3.347], [3.235, 5.115, 7.649], [6.934, 2.031, 1.577], [9.747, 8.442, 2.782]], "Si": [[0.321, 6.398, 7.213], [7.367, 2.291, 5.606], [5.483, 5.779, 1.815], [0.2, 7.387, 2.121], [3.299, 9.84, 7.748], [6.68, 7.709, 3.729], [5.246, 3.389, 3.459], [7.216, 0.143, 7.266], [1.242, 2.225, 2.217], [1.963, 4.087, 7.409], [3.412, 8.208, 2.091], [9.84, 0.841, 5.933], [1.453, 7.907, 8.659], [10.016, 0.695, 2.853], [3.367, 8.787, 9.911], [7.923, 1.2, 0.631], [2.648, 2.854, 10.029], [8.623, 9.135, 3.842], [2.362, 8.161, 5.663], [9.41, 6.919, 10.129], [7.325, 5.036, 4.341], [4.987, 3.483, 0.15], [9.808, 3.329, 4.201], [3.863, 5.776, 9.046], [1.915, 9.696, 3.15], [7.196, 2.509, 8.911], [3.111, 3.246, 4.426], [4.71, 0.873, 8.916], [2.177, 1.72, 7.009], [8.172, 9.37, 1.174], [4.078, 6.378, 4.082], [10.282, 5.678, 4.54], [6.611, 5.534, 9.627]]}}, "structure_relaxed_by_dft": {"cubic_cell_side_angstrom": 10.597, "positions_angstrom": {"Ca": [[4.637, 10.542, 4.983], [8.803, 4.708, 7.241], [8.623, 4.299, 1.105], [1.993, 5.122, 1.407], [6.415, 8.422, 9.738], [10.494, 0.992, 8.975], [9.058, 8.498, 6.91], [5.212, 4.286, 6.655], [5.162, 0.429, 1.784], [5.86, 7.561, 6.564]], "N": [[5.201, 4.018, 1.81], [6.682, 3.388, 4.415], [3.564, 4.404, 10.168], [8.281, 5.726, 9.413], [0.822, 0.892, 6.529], [4.226, 4.628, 4.33], [4.504, 9.723, 9.024], [5.978, 6.309, 0.352], [3.609, 9.618, 3.019], [8.533, 2.108, 9.889], [8.928, 0.264, 7.266], [1.996, 9.504, 9.02], [10.446, 7.292, 8.743], [1.941, 2.675, 8.463], [0.519, 4.817, 7.658], [9.451, 10.563, 4.333], [7.818, 8.148, 4.947], [2.879, 7.166, 9.473], [8.59, 8.317, 10.575], [6.335, 1.083, 8.543], [1.463, 7.617, 6.984], [4.196, 1.905, 10.255], [6.62, 0.816, 5.806], [3.624, 0.892, 7.476], [1.665, 8.324, 1.965], [9.085, 2.393, 5.438], [9.112, 0.218, 1.466], [6.298, 3.76, 9.699], [4.247, 2.063, 3.838], [5.438, 6.072, 8.413], [3.922, 6.541, 2.316], [10.337, 6.302, 0.863], [1.52, 2.695, 0.64], [3.633, 8.94, 6.399], [5.157, 7.598, 4.449], [8.924, 4.79, 3.835], [1.145, 0.55, 2.707], [6.69, 6.023, 3.052], [10.143, 2.451, 2.77], [2.587, 3.112, 6.048], [7.246, 9.032, 2.651], [9.851, 6.479, 5.923]], "O": [[7.275, 3.082, 7.262], [4.167, 8.751, 0.704], [6.943, 9.167, 7.62], [1.474, 9.106, 4.63], [2.06, 3.34, 3.129], [0.432, 4.217, 4.825], [7.002, 5.535, 5.849], [2.706, 6.757, 4.868], [6.995, 10.367, 0.35], [0.559, 6.329, 3.34], [3.219, 5.103, 7.635], [6.934, 2.04, 1.565], [9.728, 8.442, 2.764]], "Si": [[0.318, 6.393, 7.206], [7.355, 2.287, 5.599], [5.482, 5.771, 1.808], [0.197, 7.377, 2.11], [3.295, 9.839, 7.732], [6.669, 7.702, 3.735], [5.244, 3.378, 3.448], [7.207, 0.148, 7.271], [1.241, 2.225, 2.212], [1.942, 4.083, 7.398], [3.411, 8.194, 2.078], [9.83, 0.834, 5.928], [1.448, 7.903, 8.655], [9.998, 0.694, 2.851], [3.378, 8.775, 9.891], [7.925, 1.198, 0.623], [2.639, 2.849, 10.011], [8.609, 9.121, 3.844], [2.349, 8.146, 5.657], [9.393, 6.902, 10.113], [7.315, 5.032, 4.33], [4.981, 3.473, 0.157], [9.792, 3.327, 4.2], [3.85, 5.764, 9.033], [1.911, 9.679, 3.137], [7.191, 2.51, 8.899], [3.105, 3.247, 4.421], [4.713, 0.868, 8.908], [2.181, 1.714, 6.999], [8.162, 9.351, 1.182], [4.066, 6.365, 4.075], [10.274, 5.676, 4.539], [6.597, 5.523, 9.6]]}}, "run_times": ["melt and quench on the learned potential PET-MAD-S 1.6 (with VASP's single points, to correct its pressure), 6 runs (98 to 100 atoms): 5,910 to 9,166 s each on 4 vCPUs (AMD EPYC).", "r²SCAN+rVV10 relaxation in VASP, 6 runs (98 to 100 atoms): 318 to 1,399 s each on 16 vCPUs (AMD EPYC).", "r²SCAN response to a field in VASP, 4 runs (98 to 100 atoms): 825 to 1,577 s each on 16 vCPUs (AMD EPYC, Intel Xeon).", "r²SCAN+rVV10 force constants in VASP, 4 runs (98 to 100 atoms): 521 to 754 s each on 16 vCPUs (AMD EPYC, Intel Xeon).", "r²SCAN+rVV10 elastic constants in VASP, 6 runs (98 to 100 atoms): 565 to 1,068 s each on 16 vCPUs (AMD EPYC, Intel Xeon).", "HSE06 levels in VASP, 4 runs (98 to 100 atoms): 97 to 161 s each on 16 vCPUs (AMD EPYC, Intel Xeon).", "r²SCAN optical spectrum in VASP, 4 runs (98 to 100 atoms): 511 to 662 s each on 16 vCPUs (AMD EPYC, Intel Xeon)."]}